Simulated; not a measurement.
{"formula": "PaSc2Os3", "space_group": "P-3m1", "property": "Mössbauer parameters", "of": {"nucleus": "189Os"}, "method": {"name": "r²SCAN", "program": "dft", "known_error": "These runs use's own PAW data, which differ from the ground state's."}, "notes": ["The parameters are for atoms at rest. Velocities are for the γ ray of 36.2 keV. The coupling is eQVzz, for the ground level's tabulated quadrupole moment Q of +860 mb (Stone, IAEA, INDC(NDS)-0833, 2021). A site's number counts its element's sites in the structure's order.", "The isomer shift is against a source of ¹⁸⁹Ir, from the density at the nucleus by a straight line that is fitted to the measured shifts of 5 sites. So few sites, none of them in an alloy, make the known error itself unsure, and three of them are complex ions, which we calculated in salts of our own choice. We haven't compared this nucleus's calculated couplings with measured ones.", "Spin–orbit coupling is left out, which can move the gradients at and beside Pa and Os. In our tests it moved some heavy elements' by next to nothing, and Bi's in Bi₂Se₃ by over half.", "The remaining notes are on the crystal's structure and ground state.", "Few compounds of Pa have been made, so a missing competing phase is likelier than usual.", "DFT can miss strong correlation in the 5f bands of protactinium, so the real states at the Fermi level may be quite different."], "structure": {"cell": {"a": 4.68, "c": 5.664}, "sites": [["Pa", "1a", 0, 0, 0], ["Sc", "2d", "1/3", "2/3", 0.3452], ["Os", "1b", 0, 0, 0.5], ["Os", "2d", "1/3", "2/3", 0.8345]], "relaxed_in": "r²SCAN", "starting_structure": "a calculated one from the Alexandria database"}, "values": {"sites": {"Os1": {"isomer_shift_mm_per_s": -1.15, "quadrupole_coupling_mm_per_s": 13.39, "Vzz_1e21_V_per_m2": 18.8, "asymmetry": 0, "Vzz_axis": "along c (towards a neighbouring Pa)"}, "Os2": {"isomer_shift_mm_per_s": -1.19, "quadrupole_coupling_mm_per_s": -4.08, "Vzz_1e21_V_per_m2": -5.73, "asymmetry": 0, "Vzz_axis": "along c (towards a neighbouring Sc)"}}, "mean_isomer_shift_mm_per_s": -1.18}, "ground_state": {"method": "r²SCAN", "program": "dft", "energy_above_hull_meV_per_atom": 1, "magnetic_order": "none"}, "notes_on_the_results": {"notes": ["By Löwdin's projections in the DFT code, Os1's d orbitals hold 7.11 electrons, and dxy + dx²−y² − (dxz + dyz)/2 − dz² is +0.13, with z along the axis of Vzz; Os2's d orbitals hold 7.06 electrons, and dxy + dx²−y² − (dxz + dyz)/2 − dz² is −0.06, with z along the axis of Vzz. These counts move charge from anions to cations, so they compare only between sites with like neighbours, and to about 0.03 electron. A positive imbalance makes Vzz more positive, but uneven p orbitals, which aren't counted, often outweigh it."]}, "run_times": {"this_property": ["r²SCAN single point with electric field gradients (6 atoms, 3,888 k-points): 1.7 min on 4 vCPUs (Intel Xeon).", "r²SCAN single point with electric field gradients on a coarser k-mesh as a check (6 atoms, 2,112 k-points): 17 s on 4 vCPUs (Intel Xeon).", "r²SCAN single point (6 atoms, 972 k-points): 40 s on 4 vCPUs (Intel Xeon).", "Together these used 11 vCPU-minutes."]}}